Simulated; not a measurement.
{"formula": "Be2PN3", "space_group": "Cmc2_1", "property": "Seebeck coefficient against doping and temperature", "of": {"carriers": "electrons"}, "method": {"name": "Boltzmann equation at a constant relaxation time, on r²SCAN's bands with spin–orbit coupling", "program": "The DFT code and BoltzTraP2 26.3.1"}, "notes": ["BoltzTraP2 interpolated the bands from 236 k-points that symmetry leaves distinct, and misses further points near the edges by about 1 meV.", "Each mass is that of one parabolic band with as many electrons and the same conductivity or Seebeck coefficient.", "The values without an axis are for grains of all orientations side by side.", "While one sign of carrier conducts, the coefficient depends on how the relaxation time changes with energy, and not on its length. The second set of values has scattering in proportion to the density of states, which in doped crystals missed measurements by more, nearly always falling short, and sometimes had the wrong sign.", "Doping only moves the Fermi level in the static crystal's bands, which is crude at 10²¹ per cm³. Phonon drag and polarons are left out, and whether the crystal can be so doped or so heated isn't calculated.", "The remaining notes are on the crystal's structure and ground state.", "The gap in r²SCAN is typically 20 to 30% too narrow, by our tests."], "caution": "Some of these results are doubtful; see the notes after them.", "structure": {"cell": {"a": 8.428, "b": 4.873, "c": 4.564}, "sites": [["Be", "8b", 0.1714, 0.1613, 0], ["P", "4a", 0, 0.3236, 0.484], ["N", "4a", 0, 0.3509, 0.8554], ["N", "8b", 0.16, 0.1733, 0.3794]], "relaxed_in": "r²SCAN", "starting_structure": "a calculated one, made by putting other elements into a structure from the Materials Project or the Crystallography Open Database and relaxing it with the learned potential PET-OMat"}, "values": {"net_doping_per_cm3": [1e+18, 1e+19, 1e+20, 1e+21], "seebeck_coefficient_microvolt_per_K": {"300 K": [-425, -233, -80, -59], "600 K": [-529, -334, -167, -106], "900 K": [-623, -427, -252, -143]}, "seebeck_coefficient_with_scattering_by_density_of_states_microvolt_per_K": {"300 K": [-376, -189, -51, -9], "600 K": [-463, -268, -91, -10], "900 K": [-517, -320, -134, -24]}, "seebeck_coefficient_by_axis_microvolt_per_K": {"a": {"300 K": [-424, -232, -80, -58], "600 K": [-528, -332, -166, -102], "900 K": [-620, -424, -248, -135]}, "b": {"300 K": [-426, -234, -82, -49], "600 K": [-529, -333, -164, -94], "900 K": [-616, -420, -242, -132]}, "c": {"300 K": [-425, -232, -80, -63], "600 K": [-530, -335, -169, -115], "900 K": [-629, -434, -259, -152]}}, "conductivity_over_relaxation_time_1e18_per_ohm_m_s": {"300 K": [0.049, 0.49, 4.8, 43], "600 K": [0.048, 0.48, 4.7, 42], "900 K": [0.046, 0.46, 4.5, 41]}, "conductivity_over_relaxation_time_by_axis_1e18_per_ohm_m_s": {"a": {"300 K": [0.047, 0.47, 4.5, 41], "600 K": [0.045, 0.45, 4.4, 39], "900 K": [0.043, 0.43, 4.2, 37]}, "b": {"300 K": [0.034, 0.34, 3.4, 28], "600 K": [0.033, 0.33, 3.3, 27], "900 K": [0.031, 0.31, 3.0, 25]}, "c": {"300 K": [0.067, 0.66, 6.4, 61], "600 K": [0.065, 0.65, 6.3, 61], "900 K": [0.063, 0.63, 6.2, 60]}}, "fermi_level_above_the_conduction_band_bottom_eV": {"300 K": [-0.06, 0.0, 0.13, 0.38], "600 K": [-0.18, -0.06, 0.1, 0.36], "900 K": [-0.33, -0.15, 0.05, 0.33]}, "conductivity_mass_in_electron_masses": {"300 K": [0.57, 0.58, 0.59, 0.65], "600 K": [0.59, 0.59, 0.6, 0.67], "900 K": [0.62, 0.62, 0.63, 0.7]}, "seebeck_mass_in_electron_masses": {"300 K": [0.59, 0.59, 0.6, 2.0], "600 K": [0.66, 0.67, 0.77, 1.9], "900 K": [0.91, 0.92, 1.1, 1.9]}, "highest_power_factor_over_relaxation_time_1e10_W_per_m_K2_s": {"300 K": 15, "600 K": 48, "900 K": 83}, "doping_at_that_power_factor_per_cm3": {"300 K": 1e+21, "600 K": 1e+21, "900 K": 1e+21}, "seebeck_coefficient_at_that_power_factor_microvolt_per_K": {"300 K": -59, "600 K": -106, "900 K": -143}, "with_a_coefficient_of_at_least_100_microvolt_per_K": {"highest_power_factor_over_relaxation_time_1e10_W_per_m_K2_s": {"300 K": 3.3}, "doping_at_that_power_factor_per_cm3": {"300 K": 4e+19}, "seebeck_coefficient_at_that_power_factor_microvolt_per_K": {"300 K": -129}}, "gap_of_these_bands_eV": 5.53}, "ground_state": {"method": "r²SCAN", "program": "dft", "energy_above_hull_meV_per_atom": 0, "magnetic_order": "none"}, "notes_on_the_results": {"notes": ["The bands have a gap of 5.53 eV, against a gap of 5.53 eV without spin–orbit coupling.", "Within 0.3 eV of their bottom, the conduction bands have minima at Γ (one valley) and at a point near k = (0.99, 0.3, 0.31) (4 valleys, 0.26 eV higher). Here k is in the reciprocal axes of the conventional cell. Valleys with a barrier of under 15 meV between them count as one.", "The highest power factor is sought among the dopings of 10¹⁷ to 10²¹ per cm³ that give the coefficient the carriers' own sign, and leave the Fermi level within 0.5 eV of the gap. At 300, 600 and 900 K it is still rising at one of those limits. At 300 K its coefficient is under 100 μV/K in size, so the carriers' own conduction of heat would leave a poor thermoelectric."], "on_the_method": {"known_error": "In our only tests with gaps over 1 eV in r²SCAN, on three oxides and TiCoSb, whose gaps reach 2.2 eV, it fell short of all 14 measured coefficients, typically by a third."}}, "run_times": {"this_property": ["r²SCAN+SOC single point with band energies, 3 runs (12 atoms, 90 k-points): from 8 s (bands at 27 k-points) to 17 s (bands at 161 k-points) on 16 vCPUs (AMD EPYC), summing to 36 s.", "BoltzTraP2, band interpolation and Boltzmann transport (12 atoms, 14 bands, 236 irreducible k-points): 12 s on 4 vCPUs (Intel Xeon).", "BoltzTraP2, band interpolation and search for valleys (12 atoms, 14 bands, 236 irreducible k-points): 5 s on 4 vCPUs (AMD EPYC).", "Together these used 11 vCPU-minutes."]}}